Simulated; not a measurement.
{"title": "On CdF₂(111), AlCl(CH₃)₂ hands one Cl to one Cd atom, and leaves with one of the surface's halogen atoms", "sort": "barrier of a ligand exchange", "process": "A model of a step in thermal atomic layer etching. Materials and reagents are varied systematically, so this pair needn't be a known or workable etch.", "equation": "F* + AlCl(CH₃)₂ → Cl* + AlF(CH₃)₂", "notation": "A star marks what is bound to the surface. Each gas is the one written molecule, though some would condense or form dimers, as those of Al and Ga do strongly.", "surface": "CdF₂(111). The reacting atom is one of the top Cd atoms, chosen for its low coordination. It starts with 7 F as neighbours, of which no F is terminal. Only paths that hand the ligand to that atom were searched.", "series": [{"series": "On fluorides and fluorinated surfaces, AlCl(CH₃)₂ hands one Cl to a metal atom, and leaves with one of the surface's halogen atoms", "what_changes": "the surface", "here": "CdF₂(111)"}, {"series": "On the (111) face of a fluorite difluoride, AlCl(CH₃)₂ hands one Cl to a metal atom, and leaves with one of the surface's halogen atoms", "what_changes": "the compound", "here": "CdF₂"}, {"series": "On CdF₂(111), a reagent hands one Cl to one Cd atom, and leaves with one of the surface's halogen atoms", "what_changes": "the reagent", "here": "AlCl(CH₃)₂"}, {"series": "On CdF₂(111), a compound of Al hands one Cl to one Cd atom, and leaves with one of the surface's halogen atoms", "what_changes": "the ligands that stay", "here": "AlCl(CH₃)₂"}, {"series": "On CdF₂(111), Al(CH₃)₂L hands one L to one Cd atom, and leaves with one of the surface's halogen atoms", "what_changes": "the ligand L", "here": "Cl"}, {"series": "On CdF₂(111), AlCl(CH₃)₂ hands one Cl after another to one Cd atom", "what_changes": "the number that the atom has already", "here": 0}], "method": {"slab": "The slab was cut from the crystal, at r²SCAN+rVV10's lattice, as a stoichiometric and nonpolar one whose ending the learned potential PET-MAD chose. Both its sides were relaxed in r²SCAN+rVV10 before its lowest atoms were held. For this record DFT relaxed all but the 24 held atoms of the slab's 108 (Cd₃₆F₇₂), in a periodic cell of 13.14 by 13.14 Å at 60° (1.50 nm²) that is 25 Å high.", "dft": "Plane-wave PAW DFT, with a cutoff of 570 eV (around which the plane waves fade out), the Γ point alone, Gaussian smearing of 0.02 eV and a dipole correction. Each gas is one molecule in a box, at the same cutoff. Structures were converged on r²SCAN+rVV10's own forces, to 0.03 eV/Å unless a doubt says otherwise, by our optimiser, in which a learned potential only chooses the next point. Each energy is then a single point with a search for lower electronic states, magnetic ones included. The values in HSE06-D3(BJ), rev-vdW-DF2, RPBE and ωB97M-V are such single points on r²SCAN+rVV10's structures, and not those methods' own minima or saddles. RPBE has no dispersion term, so can put a state that dispersion binds, as it does a large adsorbed molecule, far too high.", "search": "Paths were searched with the potential PET-MAD (PET-MAD-S 1.6, learned from r²SCAN without spin), with D3(BJ) added. From 16 choices of reacting atoms it relaxed 221 poses with the bonds half made, tried to climb from 41 of them to saddles, and drove the bonds from 20 other starts, and found 20 paths, repeats included. The choices were of these sorts: Al goes to a bridging F of the same Cd atom; Al goes to a bridging F that isn't bonded to that Cd atom. 2 of the lowest paths were then tried in DFT. The record gives one that runs downhill from the gas if there is one, and otherwise the lowest, preferring those without side reactions. A lower path, or another reaction altogether, may exist. Any barrier between the gas and the path's start wasn't searched for in DFT. Where a path's products lie above its saddle, it was ranked mostly by their energy in the potential. The potential also searched for deeper bound states, from about 30 starts in which the ligand had already passed.", "zero_point_terms": "They are harmonic, from the vibrations of 14 atoms at and around the reacting bonds, with all the others held.", "warnings": "The optimiser's points go through the program's interface for dynamics, which can warn of a trajectory's energy whenever the search jumps to an unrelated structure. A real change of electronic state at a given structure shows against its single point, and is then listed as a doubt."}, "known_errors": ["This sort missed our check against the temperatures at which chlorosilanes begin to exchange Cl for F on fluoride powders, which tests only an order. Over 14 cases, the path's highest point over the free reagent in r²SCAN+rVV10 put 16 of 22 like pairs (73%) in the measured order, where the mark was 75% and chance gives 50%. No other reagent or sort of surface was tested. Si(CH₃)₄, which doesn't react, lay above SiCl₄ on 5 of the 5 fluorides that have both values, where the mark was 5 of 6. No single step's measured barrier was found.", "A search with twice the effort and another seed led DFT to a highest saddle or a product over 0.1 eV lower in 8 of 28 repeated cases (by up to 1.19 eV), and to another sort of outcome in 3. On bare oxides alone, it found a lower one in 4 of 7. A finer k-mesh changed 14 cases' energies by 0.003 eV on average (0.4% of their mean size), and by at most 0.01.", "Molecules and crystals passed our check of the changes between like cases, against measured or tabulated enthalpies, which include the vibrations that these energies lack. r²SCAN+rVV10's mean errors, with their shares of the enthalpies' mean size, were 0.17 eV (5%) for 19 sublimations of halides, 0.10 eV (9%) for 13 gaseous dimers and adducts, 0.31 eV (33%) for 9 gas reactions that each exchange two to four F for Cl (half of it from InF₃ alone) and 0.33 eV (35%) for 4 reactions that form gaseous acetylacetonates. In the first two groups its values mostly lie above the enthalpies. On r²SCAN+rVV10's structures the four shares were 4, 8, 50 and 52% in HSE06-D3(BJ); 11, 10, 39 and 46% in rev-vdW-DF2; 43, 42, 41 and 53% in RPBE; 4, 5, 35 and 24% in ωB97M-V.", "Energies are electronic ones, extrapolated to no smearing, with no zero-point, thermal or entropy terms and no spin–orbit coupling. They hold for this slab and coverage, and the slab's size wasn't varied for this case."], "reacting_bonds": {"site_and_mechanism": "Al goes to a bridging F of the same Cd atom", "bonds_to_form": ["Cl110–Cd30", "Al109–F85"], "bonds_to_break": ["Al109–Cl110"], "bonds_free_to_break_or_stay": ["F85–Cd30"]}, "outcome": "No saddle was found on this path. The atoms were dragged into the product's bonding, and fell out of it when they were let go. So as far as it was followed, this path needs only the rise to the products apart. The rest of the way to the gas wasn't calculated. Off this path, a larger rise is the leaving molecule's desorption (with any later settling of the surface), after the exchange, from the most strongly bound state that a separate search found.", "values": [{"quantity": "rise with no saddle", "definition": "The energy of the products apart less that of the path's start. r²SCAN+rVV10 found no saddle on the way. The other methods didn't test for one.", "eV": {"HSE06-D3(BJ)": 1.0, "rev-vdW-DF2": 0.73, "RPBE": 0.0, "ωB97M-V": 0.98}, "zero_point_term_to_add_eV": {"r²SCAN+rVV10": -0.04}}, {"quantity": "adsorption energy", "definition": "The energy of the path's start less that of the reactants apart. It's negative where the gas binds. That state is a chemically bound adduct, with Al109–F85 formed. Only places near the reacting sites were searched.", "eV": {"r²SCAN+rVV10": -2.06, "HSE06-D3(BJ)": -2.06, "rev-vdW-DF2": -1.71, "RPBE": -0.74, "ωB97M-V": -1.96}, "agreement": "The slab's 4 methods with dispersion agree on the sign, and span 0.35 eV, or 17% of r²SCAN+rVV10's value. RPBE, without dispersion, has the same sign as r²SCAN+rVV10.", "zero_point_term_to_add_eV": {"r²SCAN+rVV10": 0.05}}, {"quantity": "reaction energy", "definition": "The energy of the products apart less that of the reactants apart. It's negative where the step releases energy. The surface after was relaxed from this path's end, and may not be in its lowest form.", "eV": {"r²SCAN+rVV10": -0.98, "HSE06-D3(BJ)": -1.06, "rev-vdW-DF2": -0.98, "RPBE": -0.74, "ωB97M-V": -0.98}, "agreement": "The slab's 4 methods with dispersion agree on the sign, and span 0.08 eV, or 8% of r²SCAN+rVV10's value. RPBE, without dispersion, has the same sign as r²SCAN+rVV10.", "zero_point_term_to_add_eV": {"r²SCAN+rVV10": 0.01}}, {"quantity": "energy of the deepest bound state that a separate search found", "definition": "From the reactants apart. The potential proposed it, and DFT relaxed it. The way into it wasn't calculated. In it the exchange is done, and the molecule that is to leave is still adsorbed. It has the bonds Cd7–Cl110 2.68, Cd24–Cl110 2.67, Cd30–Cl110 2.66, Cd35–F85 2.22, F85–Al109 1.74, F95–Al109 1.80, Al109–C111 1.95 and Al109–C115 1.95 Å.", "eV": {"r²SCAN+rVV10": -3.02, "HSE06-D3(BJ)": -3.05, "rev-vdW-DF2": -2.63, "RPBE": -1.59, "ωB97M-V": -2.9}, "agreement": "The slab's 4 methods with dispersion agree on the sign, and span 0.42 eV, or 14% of r²SCAN+rVV10's value. RPBE, without dispersion, has the same sign as r²SCAN+rVV10."}, {"quantity": "rise from that state", "definition": "The energy of the leaving gas and the surface after the step, less that state's. It is the leaving molecule's desorption (with any later settling of the surface), after the exchange, from the most strongly bound state that a separate search found. It matters only if the molecule reaches that state. The other values count from the path's own states.", "eV": {"r²SCAN+rVV10": 2.04, "HSE06-D3(BJ)": 1.99, "rev-vdW-DF2": 1.66, "RPBE": 0.85, "ωB97M-V": 1.92}, "agreement": "The slab's 4 methods with dispersion span 0.38 eV, or 19% of r²SCAN+rVV10's value."}], "notes": ["DFT also converged a saddle of a proposed path, at -1.82 eV from the reactants apart, which isn't on the path that is given."], "states": {"about": "All of these are r²SCAN+rVV10's, unless a key names another method. An atom's number is its place in the cell, and a bonded neighbour is any atom within about 1.3 times the sum of the covalent radii, which at a saddle can be a mere contact. Energies count from the surface before the step, with any arriving gas far away. A slab's gap and edges are those of the whole thin slab at its k-points, surface states and underside included, so they aren't the material's own. Where a molecule has no bound empty level, its LUMO is a state of its box. The dipole is the whole cell's, and is positive where its positive end is on top.", "in_order": [{"state": "the surface before the step", "is": "a minimum", "lengths_Å": {"F85–Cd30": 2.32}, "bonded_neighbours_Å": {"Cd30": "F82 2.32, F85 2.32, F83 2.32, F94 2.32, F49 2.33, F80 2.33, F92 2.33", "F85": "Cd30 2.32, Cd7 2.33, Cd24 2.33"}, "bader_charges_e": {"Cd30": 1.52, "F85": -0.76}, "gap_eV": {"r²SCAN+rVV10": 3.99, "HSE06-D3(BJ)": 5.39}, "band_edges_from_the_vacuum_eV": {"r²SCAN+rVV10": {"highest_filled": -8.61, "lowest_empty": -4.63}, "HSE06-D3(BJ)": {"highest_filled": -9.57, "lowest_empty": -4.18}}, "dipole_e_Å": 0.02}, {"state": "the arriving gas", "is": "a molecule of AlC₂H₆Cl", "lengths_Å": {"Al109–Cl110": 2.11}, "bonded_neighbours_Å": {"Al109": "C115 1.94, C111 1.94, Cl110 2.11", "Cl110": "Al109 2.11"}, "bader_charges_e": {"Al109": 2.36, "Cl110": -0.85}, "homo_lumo_gap_eV": {"r²SCAN+rVV10": 5.82, "HSE06-D3(BJ)": 6.49}}, {"state": "the path's start", "is": "a minimum", "energy_eV": -2.06, "lengths_Å": {"Cl110–Cd30": 2.6, "Al109–F85": 1.79, "Al109–Cl110": 2.24, "F85–Cd30": 2.98}, "bonded_neighbours_Å": {"Cd30": "F82 2.28, F83 2.31, F49 2.31, F92 2.35, F94 2.35, F80 2.40, Cl110 2.60", "F85": "Al109 1.79, Cd24 2.35, Cd7 2.35", "Al109": "F85 1.79, C115 1.95, C111 1.95, Cl110 2.24", "Cl110": "Al109 2.24, Cd30 2.60"}, "bader_charges_e": {"Cd30": 1.48, "F85": -0.87, "Al109": 2.44, "Cl110": -0.76, "sum over the atoms from the gas": 0.15}, "gap_eV": {"r²SCAN+rVV10": 1.87, "HSE06-D3(BJ)": 2.9}, "dipole_e_Å": -0.17}, {"state": "the path's end", "is": "no minimum, but the point to which the atoms were dragged", "energy_eV": -1.05, "lengths_Å": {"Cl110–Cd30": 2.66, "Al109–F85": 1.66, "Al109–Cl110": 4.88, "F85–Cd30": 6.46}, "other_bonds_since_the_reactants": "Cd7–Cl110 and Cd24–Cl110 formed, and Cd7–F85 and Cd24–F85 parted"}, {"state": "the surface after the step", "is": "a minimum", "lengths_Å": {"Cl110–Cd30": 2.67}, "bonded_neighbours_Å": {"Cd30": "F82 2.29, F92 2.31, F94 2.31, F80 2.33, F83 2.35, F49 2.35, Cl110 2.67", "Cl110": "Cd30 2.67, Cd24 2.67, Cd7 2.67"}, "bader_charges_e": {"Cd30": 1.48, "Cl110": -0.6}, "gap_eV": {"r²SCAN+rVV10": 3.65, "HSE06-D3(BJ)": 4.75}, "band_edges_from_the_vacuum_eV": {"r²SCAN+rVV10": {"highest_filled": -8.36, "lowest_empty": -4.7}, "HSE06-D3(BJ)": {"highest_filled": -9.02, "lowest_empty": -4.27}}, "dipole_e_Å": -0.07, "other_bonds_since_the_reactants": "Cd7–Cl110 and Cd24–Cl110 formed"}, {"state": "the leaving gas", "is": "a molecule of AlC₂H₆F", "lengths_Å": {"Al109–F85": 1.66}, "bonded_neighbours_Å": {"F85": "Al109 1.66", "Al109": "F85 1.66, C115 1.94, C111 1.94"}, "bader_charges_e": {"F85": -0.89, "Al109": 2.41}, "homo_lumo_gap_eV": {"r²SCAN+rVV10": 6.15, "HSE06-D3(BJ)": 6.69}}]}, "structures": {"about": "Positions in Å of the reacting groups and the atoms that hold them, with the vacuum along +z. The minima and saddles are r²SCAN+rVV10's. The slab is periodic in its plane, so two bonded atoms may be printed a cell apart.", "the path's start": "Cd7 3.32 9.59 12.99; Cd24 -0.11 7.61 12.99; Cd30 3.36 5.55 13.13; F49 1.19 5.83 12.39; F80 3.30 5.66 10.74; F82 4.41 3.74 12.24; F83 4.21 7.57 12.39; F85 1.94 8.01 14.05; F92 2.14 3.63 13.71; F94 5.64 5.65 13.71; Al109 2.06 7.81 15.82; Cl110 3.18 5.88 15.70; C111 3.24 9.27 16.38; H112 4.18 9.28 15.82; H113 2.76 10.24 16.25; H114 3.52 9.18 17.43; C115 0.22 7.52 16.39; H116 0.16 7.23 17.45; H117 -0.39 8.42 16.28; H118 -0.27 6.72 15.83", "the surface after the step": "Cd7 3.32 9.54 13.02; Cd24 -0.07 7.59 13.02; Cd30 3.32 5.63 13.02; F49 1.11 5.72 12.23; F80 3.29 5.67 10.69; F82 4.39 3.77 12.22; F83 4.35 7.59 12.24; F92 2.19 3.76 13.77; F94 5.51 5.67 13.77; Cl110 2.19 7.58 14.43", "the deeper bound state": "Cd7 3.34 9.53 13.00; Cd24 -0.04 7.56 13.01; Cd30 3.34 5.61 13.03; Cd35 6.68 3.95 13.07; F49 1.12 5.72 12.21; F80 3.34 5.60 10.74; F82 4.49 3.63 12.40; F83 4.33 7.63 12.19; F85 6.35 3.41 15.19; F92 2.15 3.76 13.72; F94 5.49 5.82 13.72; F95 5.19 1.36 14.12; Al109 5.54 1.98 15.77; Cl110 2.21 7.56 14.43; C111 6.80 0.69 16.51; H112 6.34 -0.30 16.64; H113 7.69 0.55 15.88; H114 7.16 0.99 17.49; C115 3.77 2.41 16.49; H116 3.21 3.12 15.87; H117 3.15 1.52 16.60; H118 3.84 2.87 17.49"}, "run_times": ["search for a molecule's low forms with the learned potential OrbMol-v2, 2 runs (10 atoms): 18 to 21 s each on 8 vCPUs (AMD EPYC).", "search for the step's paths with the learned potential PET-MAD and D3(BJ) (118 atoms): 4,985 s on 16 vCPUs (Intel Xeon).", "r²SCAN+rVV10 relaxation, with the learned potential PET-MAD choosing the steps, 10 runs (108 to 118 atoms): 30 to 394 s each on 16 vCPUs (AMD EPYC, Intel Xeon).", "r²SCAN+rVV10 single point, with a search for lower electronic states, 12 runs (108 to 118 atoms): 59 to 267 s each on 16 vCPUs (AMD EPYC, AMD EPYC 9755, Intel Xeon, Intel Xeon Platinum 8488C).", "r²SCAN+rVV10 relaxation of a molecule in the DFT code, with the learned potential PET-MAD choosing the steps, 3 runs (10 atoms): 19 to 58 s each on 8 vCPUs (AMD EPYC, Intel Xeon).", "r²SCAN+rVV10 single point of a molecule in the DFT code, with a search for lower electronic states, 5 runs (10 atoms): 26 to 78 s each on 8 vCPUs (AMD EPYC, Intel Xeon).", "r²SCAN+rVV10 search for saddles and their ends in the DFT code, with the learned potential PET-MAD choosing the steps (118 atoms): 2,455 s on 16 vCPUs (Intel Xeon).", "rev-vdW-DF2 single point of a molecule in the DFT code, with a search for lower electronic states, 4 runs (10 atoms): 18 to 37 s each on 8 vCPUs (AMD EPYC, AMD EPYC 9755).", "RPBE single point of a molecule in the DFT code, with a search for lower electronic states, 4 runs (10 atoms): 11 to 17 s each on 8 vCPUs (AMD EPYC).", "HSE06-D3(BJ) single point of a molecule in the DFT code, with a search for lower electronic states, 4 runs (10 atoms): 29 to 37 s each on 8 vCPUs (AMD EPYC, AMD EPYC 9755).", "ωB97M-V single point of a molecule in the DFT code, with a search for lower electronic states, 2 runs (10 atoms): 50 to 184 s each on 8 vCPUs (AMD EPYC, Intel Xeon).", "rev-vdW-DF2 single point, with a search for lower electronic states, 4 runs (108 to 118 atoms): 38 to 128 s each on 16 vCPUs (AMD EPYC, AMD EPYC 9755, Intel Xeon, Intel Xeon 6975P-C).", "RPBE single point, with a search for lower electronic states, 4 runs (108 to 118 atoms): 29 to 178 s each on 16 vCPUs (AMD EPYC, Intel Xeon, Intel Xeon 6975P-C).", "HSE06-D3(BJ) single point, with a search for lower electronic states, 3 runs (108 to 118 atoms): 15 to 23 s each on one H100.", "ωB97M-V single point, with a search for lower electronic states, 3 runs (108 to 118 atoms): 34 to 44 s each on one H100.", "rev-vdW-DF2 single points on 2 structures in the DFT code, with a search for lower electronic states (118 atoms): 138 s on 16 vCPUs (AMD EPYC).", "RPBE single points on 2 structures in the DFT code, with a search for lower electronic states (118 atoms): 118 s on 16 vCPUs (Intel Xeon 6975P-C).", "HSE06-D3(BJ) single points on 2 structures in the DFT code, with a search for lower electronic states (118 atoms): 42 s on one H100.", "ωB97M-V single points on 2 structures in the DFT code, with a search for lower electronic states (118 atoms): 72 s on one H100.", "r²SCAN+rVV10 force constants by finite differences in the DFT code, 3 runs (108 to 118 atoms): 368 to 1,794 s each on 16 vCPUs (Intel Xeon, Intel Xeon 6975P-C).", "r²SCAN+rVV10 force constants by finite differences in the DFT code, 2 runs (10 atoms): 241 to 332 s each on 8 vCPUs (AMD EPYC).", "search for bound states with the learned potential PET-MAD and D3(BJ) (118 atoms): 362 s on 16 vCPUs (AMD EPYC).", "HSE06-D3(BJ) single point, with a search for lower electronic states (108 atoms): 16 s on one H200.", "ωB97M-V single point, with a search for lower electronic states (108 atoms): 32 s on one H200.", "search for low forms with the learned potential PET-MAD and D3(BJ) (108 atoms): 926 s on 16 vCPUs (Intel Xeon).", "r²SCAN+rVV10 relaxation of a molecule in the DFT code, with the learned potential OrbMol-v2 choosing the steps, 2 runs (10 atoms): 19 to 28 s each on 16 vCPUs (AMD EPYC).", "a run of the DFT code that needed more memory, 2 runs (10 atoms): 33 to 49 s each on 8 vCPUs (AMD EPYC).", "ωB97M-V single point of a molecule in the DFT code, with a search for lower electronic states, 2 runs (10 atoms): 17 to 19 s each on one H200."]}